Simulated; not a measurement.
{"formula": "Sr2Ti4O9F2", "space_group": "C2/m", "property": "electric field gradients and quadrupole couplings", "method": {"name": "r²SCAN", "program": "dft", "known_error": "In our tests on 74 crystals, 83 quadrupole couplings of various elements lay typically 10% from the measured ones, and within 25% four times in five, though small ones can be far off."}, "notes": ["The gradients are for atoms at rest. Vzz is the tensor's principal value of largest size. A coupling is the size of eQVzz/h, for the isotope's tabulated quadrupole moment Q (Stone, IAEA, INDC(NDS)-0833, 2021). A site's number counts its element's sites in the structure's order.", "The remaining notes are on the crystal's structure and ground state.", "In a wide-gap oxide of Ti, V, Nb, Ta, Mo or W, the gap in r²SCAN is typically 0 to 15% below the measured edge of absorption, by our tests."], "caution": "Some of these results are doubtful; see the notes after them.", "values": {"sites": {"Sr": {"Vzz_1e21_V_per_m2": -5.23, "asymmetry": 0.86, "isotope": "87Sr", "quadrupole_coupling_size_MHz": 38.6, "highest_NQR_line_MHz": 6.03}, "Ti1": {"Vzz_1e21_V_per_m2": 1.04, "asymmetry": 0.85, "Vzz_axis": "towards a neighbouring O", "isotope": "49Ti", "quadrupole_coupling_size_MHz": 6.2, "highest_NQR_line_MHz": 1.23}, "Ti2": {"Vzz_1e21_V_per_m2": 2.11, "asymmetry": 0.87, "Vzz_axis": "along c", "isotope": "49Ti", "quadrupole_coupling_size_MHz": 12.6, "highest_NQR_line_MHz": 2.49}, "O1": {"Vzz_1e21_V_per_m2": -2.93, "asymmetry": 0.19, "isotope": "17O", "quadrupole_coupling_size_MHz": 1.81, "highest_NQR_line_MHz": 0.54}, "O2": {"Vzz_1e21_V_per_m2": -0.88, "asymmetry": 0.02, "isotope": "17O", "quadrupole_coupling_size_MHz": 0.547, "highest_NQR_line_MHz": 0.164}, "O3": {"Vzz_1e21_V_per_m2": 1.5, "asymmetry": 0.71, "isotope": "17O", "quadrupole_coupling_size_MHz": 0.929, "highest_NQR_line_MHz": 0.258}, "O4": {"Vzz_1e21_V_per_m2": -2.46, "asymmetry": 0.64, "isotope": "17O", "quadrupole_coupling_size_MHz": 1.53, "highest_NQR_line_MHz": 0.429}, "O5": {"Vzz_1e21_V_per_m2": -3.24, "asymmetry": 0.39, "isotope": "17O", "quadrupole_coupling_size_MHz": 2.0, "highest_NQR_line_MHz": 0.584}, "F": {"Vzz_1e21_V_per_m2": 2.59, "asymmetry": 0.19}}}, "structure": {"cell": {"a": 14.772, "b": 3.815, "c": 10.285, "beta": 133.86}, "sites": [["Sr", "4i", 0.4175, 0, 0.1476], ["Ti", "4i", 0.1168, 0, 0.544], ["Ti", "4i", 0.1624, 0, 0.2296], ["O", "2a", 0, 0, 0], ["O", "4i", 0.0639, 0, 0.6643], ["O", "4i", 0.1117, 0, 0.3421], ["O", "4i", 0.3042, 0, 0.7608], ["O", "4i", 0.3529, 0, 0.4364], ["F", "4i", 0.2084, 0, 0.0576]], "relaxed_in": "r²SCAN", "starting_structure": "a guess, made by putting other elements into another crystal's structure, and relaxing or resizing it with learned potentials"}, "ground_state": {"method": "r²SCAN", "program": "dft", "energy_above_hull_meV_per_atom": 2, "magnetic_order": "none"}, "notes_on_the_results": {"notes": ["Where the asymmetry is near 1, Vzz's sign and axis say little."]}, "run_times": {"this_property": ["r²SCAN single point with electric field gradients (17 atoms, 180 k-points): 9 s on 16 vCPUs (AMD EPYC)."]}}